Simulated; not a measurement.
{"step": "Rh(PF3)2* → Rh(PF3)* + PF3*", "face": "Rh(211)", "about": "Part of a network of reactions for the thermal atomic layer deposition of Rh on itself. The slab was cut from the crystal at rev-vdW-DF2's lattice (a = 3.811 Å), and is 8.4 Å thick, with its lowest 50% of atoms held. It has (111) terraces three atoms wide, between (100) steps. In rev-vdW-DF2's tests of this slab with Cl, CO and an adatom, a finer k-mesh than the energies' moved an energy of adsorption by up to 0.02 eV (1.3%), a wider cell (where the site was the same) by 0.006 eV (0.4%), and more held layers by 0.03 eV (1.7%), where the percentages are of those energies' mean size. The clean slab has no moment in rev-vdW-DF2, but r²SCAN+rVV10 has a magnetic state that is 2 meV an atom lower, which isn't used.", "method": "Plane-wave PAW DFT in our DFT code. rev-vdW-DF2 made the structures and vibrations, from starts that learned potentials proposed, and r²SCAN+rVV10, optB88-vdW and RPBE are single points on those structures. optB88-vdW is close kin to rev-vdW-DF2, so their agreement shows little, and RPBE has no dispersion, so it binds large fragments too weakly. A star marks what is adsorbed. Each fragment is alone in its cell on a clean face, where a film that grows is crowded and rough. Energies are electronic, with no zero-point energy unless they say so. The slab is Rh72, with its lowest 36 atoms held, in a cell of 1.07 nm² by 25 Å, with a dipole correction. Its k-mesh is 2×2 shifted for structures and 3×3 for energies, which are extrapolated from a Gaussian smearing of 0.2 eV. Each energy had a search for lower electronic states. rev-vdW-DF2's also tested for a magnet, and the other methods have spin only where it found one. Wavenumbers are with the slab held still, so by the reduced mass the stretch of a bond to one of its atoms is too low, by up to about half where that atom is much the lighter. Reactants and products are each at their lowest found, and apart, from runs that aren't among those timed here. Atoms count as bonded within 1.22 times the sum of their covalent radii plus 0.1 Å, and hollows of different stacking aren't told apart.", "search": "The learned potential PET-MAD began 18 scans and 40 guesses with the bonds half made, and refined the lowest, which it also tried at 24 other places. Another learned potential climbed from 32 copies of the lowest tops. DFT tried 3 of the lowest paths, and a lower one may exist. Moves between sites and conformers are taken to be faster than the step. One calculator jumped between all these structures, which is the likely cause of any warning on its trajectory's energy.", "known_errors": ["Against 15 barriers of small molecules on Ru, Rh, Ir and NiAl, derived from measurements (three are those of functionals that match molecular beams, one of them RPBE), the mean absolute error was 0.41 eV (46% of the mean size) in rev-vdW-DF2, 0.50 (55%) in r²SCAN+rVV10, 0.35 (39%) in optB88-vdW and 0.16 (18%) in RPBE. On average rev-vdW-DF2 put the 7 from the gas 0.56 eV (77%) too low, the 5 splittings on the surface 0.29 eV (31%) too low and the 3 recombinations 0.28 eV (22%) too high. In rev-vdW-DF2, 29 differences between them of over 0.2 eV (0.87 on average) were 58% off, and 86% had the right sign. So rev-vdW-DF2 missed our pass mark (0.2 eV and 25%, with differences under 50% off and 85% right in sign). RPBE met it. Trends between faces are barely tested. No measured case had a halogen, a precursor or a large ligand, or was on Mo or a silicide.", "In all 26 whole reactions that were checked against tabulated enthalpies (of metal halides, carbonyls and RuO₄), all four methods put the way from the gaseous precursor to the film too far uphill, by a mean 1.6 to 1.9 eV a molecule (47% to 57% of the mean size). Their spread doesn't show this error, and how it's shared among the steps is unknown.", "A random 162 steps were searched again on PET-MAD alone, about three times as hard and from another seed. In rev-vdW-DF2 its top was over 0.1 eV lower (about 14% of a typical barrier) in 24, and that much higher in 11. Only 10 of the lower ones were converged saddles that lead to the products, and those were at most 0.5 eV lower.", "As a test of the program alone, VASP made r²SCAN+rVV10 single points on the same structures for 1099 steps of smaller fragments without spin. Its barriers differed from our DFT code's by a mean 0.004 eV (0.6% of their mean size), and by at most 0.03."], "outcome": "The top is a saddle that was converged on DFT's forces, with a negative curvature along its mode. DFT relaxations from its two sides gave the structures before and after it. Those could stop at 0.05 eV/Å, so either may be a shelf and no true minimum. The saddle's mode hardly changes the reacting Rh–P distance, so it's mainly another motion, such as a turn, a slide or an approach to the slab.", "top_above_the_reactants_eV": {"rev-vdW-DF2": 0.09, "r²SCAN+rVV10": 0.08, "optB88-vdW": 0.11, "RPBE": 0.11, "range": "0.03 eV, of values near zero (0.03 eV without RPBE)"}, "reaction_energy_eV": {"rev-vdW-DF2": -0.12, "r²SCAN+rVV10": -0.1, "optB88-vdW": -0.11, "RPBE": -0.36, "range": "0.26 eV, 151% of their mean size (0.02 eV without RPBE)", "signs": "agree"}, "rates": {"about": "By transition-state theory, at kT/h over the highest in free energy of the top and the two sides, with no tunnelling, diffusion or count of equivalent paths. Where two fragments meet, a constant is per site, and is to be multiplied by both coverages. The adsorbate's atoms vibrate harmonically on a rigid slab, with imaginary modes and those under 50 cm⁻¹ raised to that, which understates the entropy of what is loosely bound.", "°C": [200, 300, 400], "forward": {"rev-vdW-DF2_zero_point_change_to_the_top_eV": -0.02, "rev-vdW-DF2_prefactor_over_the_top_at_300_°C_per_s": "1.7e+12", "log10_rate_constant_per_s": {"rev-vdW-DF2": [11.5, 11.6, 11.7], "r²SCAN+rVV10": [11.6, 11.7, 11.8], "optB88-vdW": [11.3, 11.5, 11.6], "RPBE": [11.3, 11.5, 11.6], "range": [0.3, 0.2, 0.2], "range_without_RPBE": [0.3, 0.2, 0.2]}}, "backward": {"rev-vdW-DF2_zero_point_change_to_the_top_eV": -0.02, "rev-vdW-DF2_prefactor_over_the_top_at_300_°C_per_s": "1.1e+12", "log10_rate_constant_per_s": {"rev-vdW-DF2": [9.9, 10.3, 10.5], "r²SCAN+rVV10": [10.2, 10.5, 10.8], "optB88-vdW": [9.9, 10.2, 10.5], "RPBE": [7.2, 8.1, 8.7], "range": [3.0, 2.4, 2.1], "range_without_RPBE": [0.3, 0.3, 0.3]}}}, "in_rev-vdW-DF2": {"apart": {"Rh(PF3)2*": "Rh to 5 Rh", "Rh(PF3)*": "Rh to 5 Rh", "PF3*": "P to 1 Rh"}, "along_the_path": {"before": {"eV_against_the_top_on_the_structures_mesh": -0.07, "parting_Rh1–P3_Å": 2.18, "bonded": "Rh to 5 Rh"}, "top": {"eV_against_the_top_on_the_structures_mesh": 0.0, "parting_Rh1–P3_Å": 2.31, "bonded": "Rh to 5 Rh; P to 1 Rh"}, "after": {"eV_against_the_top_on_the_structures_mesh": -0.21, "parting_Rh1–P3_Å": 3.28, "bonded": "Rh to 5 Rh; P to 1 Rh"}}, "at_the_top": {"bonds_to_the_slab_Å": {"Rh1–Rh(s)": [2.62, 2.68, 2.69, 2.7, 2.71], "P3–Rh(s)": [2.36]}, "own_bonds_Å": {"Rh1–P3": 2.31, "F2–P3": 1.61, "P3–F4": 1.66, "P3–F5": 1.58, "Rh1–P7": 2.16, "F6–P7": 1.58, "P7–F8": 1.58, "P7–F9": 1.58}, "bader_charge_e": -0.15, "bader_charges_e": {"Rh1": -0.11, "F2": -0.78, "P3": 2.26, "F4": -0.78, "F5": -0.79, "F6": -0.79, "P7": 2.44, "F8": -0.81, "F9": -0.79}, "work_function_eV": {"clean": 5.15, "with_it": 5.7}, "d_band_centre_of_the_bonded_atoms_when_clean_eV": -1.76, "largest_move_of_a_slab_atom_Å": 0.09, "wavenumbers_cm-1": "41i 22 27 33 48 77 94 114 126 153 176 191 196 235 271 307 344 350 367 479 493 604 733 796 809 824 843", "structure_Å": "Rh1 0.00 0.00 0.86; F2 -1.36 1.34 3.09; P3 -1.91 0.16 2.14; F4 -3.43 0.82 2.29; F5 -2.09 -0.94 3.26; F6 0.97 -1.27 3.69; P7 1.41 -0.41 2.44; F8 2.76 -1.20 2.13; F9 2.05 0.80 3.22; Rh(s) 1.14 -0.85 -1.42; Rh(s) -0.98 0.87 -1.41; Rh(s) 1.45 1.70 -0.66; Rh(s) -2.43 -0.87 0.08; Rh(s) -0.29 -2.56 0.03"}}, "run_times": ["a search for a fragment's poses with the learned potential PET-MAD (81 atoms): 667 s on 16 vCPUs (AMD EPYC).", "a search for a step's saddles with the learned potential PET-MAD (81 atoms): 1,064 s on 16 vCPUs (AMD EPYC).", "rev-vdW-DF2 search for a saddle and its ends in our DFT code, with the learned potential PET-MAD choosing the steps, 2 runs (81 atoms): 1,221 to 2,034 s each on 16 vCPUs (AMD EPYC, Intel Xeon).", "rev-vdW-DF2 relaxation of a slab in our DFT code (72 atoms): 34 s on 16 vCPUs (AMD EPYC).", "rev-vdW-DF2 single point on a slab in our DFT code, with a search for lower electronic states, 3 runs (72 to 81 atoms): 25 to 1,031 s each on 16 vCPUs (AMD EPYC, Intel Xeon).", "r²SCAN+rVV10 single point on a slab in our DFT code, with a search for lower electronic states, 2 runs (72 to 81 atoms): 122 to 199 s each on 16 vCPUs (AMD EPYC).", "optB88-vdW single point on a slab in our DFT code, with a search for lower electronic states, 2 runs (72 to 81 atoms): 38 to 68 s each on 16 vCPUs (AMD EPYC).", "RPBE single point on a slab in our DFT code, with a search for lower electronic states, 2 runs (72 to 81 atoms): 29 to 87 s each on 16 vCPUs (AMD EPYC).", "searches for saddles and their ends with a learned potential, and not DFT (81 atoms): 32 s on one shared H100.", "rev-vdW-DF2 force constants of an adsorbate by finite differences in our DFT code, 2 runs (81 atoms): 527 to 1,244 s each on 16 vCPUs (AMD EPYC, Intel Xeon)."]}